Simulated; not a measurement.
{"formula": "LaB4", "space_group": "P4/mbm", "property": "relaxed structure and ground state", "method": {"name": "r²SCAN+rVV10", "program": "dft", "in_general": "The crystal is relaxed with density functional theory in a plane-wave PAW code, using r²SCAN+rVV10, with spin. That is r²SCAN, a meta-GGA functional, with the nonlocal rVV10 term for dispersion forces. DFT starts from a learned potential's guess (PET-MAD or PET-OMat) where that lies near the starting structure, and from the starting structure too where the guess goes far. A few collinear magnetic orders are tried wherever a moment survives, and the relaxation keeps the starting symmetry unless such an order lowers it. All this is at 0 K, for perfectly ordered crystals, without zero-point energy, spin–orbit coupling or a Hubbard U."}, "structure": {"cell": {"a": 7.311, "c": 4.181}, "sites": [["La", "4g", 0.1834, 0.6834, 0], ["B", "4e", 0, 0, 0.2062], ["B", "4h", 0.4111, 0.9111, 0.5], ["B", "8j", 0.0389, 0.173, 0.5]], "relaxed_in": "r²SCAN+rVV10", "starting_structure": "a measured one from the Crystallography Open Database", "before_relaxation": {"space_group": "P4/mbm", "cell": {"a": 7.324, "c": 4.181}, "sites": [["La", "4g", 0.1834, 0.6834, 0], ["B", "4e", 0, 0, 0.2088], ["B", "4h", 0.4116, 0.9116, 0.5], ["B", "8j", 0.0394, 0.1743, 0.5]]}}, "values": {"volume_Å3_per_atom": 11.17, "density_g_per_cm3": 5.41, "formation_energy_eV_per_atom": -0.637, "cohesive_energy_eV_per_atom": 6.52, "band_gap_eV": 0.0, "magnetic_order": "none"}, "measured": ["Measured at an unlisted temperature: a = 7.324 Å and c = 4.181 Å (Kato et al., Acta Crystallographica B, 1974; COD 2105437). The relaxed volume is 0.3% smaller. In the measured cell, the relaxed fractional coordinates put every atom within 0.02 Å of its measured place."], "notes_on_the_results": {"notes": ["Relaxed LaB₄: space group P4/mbm, 20 atoms in the primitive cell, 11.17 Å³ per atom, 5.41 g/cm³", "Neighbours: La has 18 B at 2.81 to 3.15 Å and 5 La (4 at 3.78 and 1 at 3.79 Å). B1 has 5 B (1 at 1.72 and 4 at 1.79 Å) and 4 La at 2.81 Å. B2 has 3 B (2 at 1.78 and 1 at 1.84 Å) and 6 La (4 at 2.97 and 2 at 3.15 Å). B3 has 5 B (1 at 1.78, 2 at 1.79 and 2 at 1.83 Å) and 4 La (2 at 2.85 and 2 at 2.92 Å).", "Formation energy: −0.637 eV per atom, from double hcp La (space group P6_3/mmc) and α-rhombohedral B (space group R-3m).", "Cohesive energy: 6.52 eV per atom, from free atoms. The elements' own are La 4.23, B 6.30. The calculated values leave out spin–orbit coupling, which lowers the cohesive energy of this crystal by 0.01 eV per atom, to 6.51. That estimate has only the changes in the elements' own cohesive energies.", "Magnetism: no moments survive from a start with parallel spins.", "Band gap (r²SCAN+rVV10): none, as the valence and conduction bands overlap, by at least 0.65 eV. The density of states at the Fermi level, averaged over about 0.1 eV, is 0.11 per eV per atom."]}, "run_times": {"this_calculation": ["r²SCAN+rVV10 single point, 2 runs (20 atoms): 7 s (160 k-points, light settings) and 11 s (54 k-points, spin-polarised) on 4 vCPUs (AMD EPYC).", "r²SCAN+rVV10 single point, 2 runs (20 atoms): 5 s (384 k-points) and 11 s (160 k-points, spin-polarised, light settings) on 16 vCPUs.", "r²SCAN+rVV10 relaxation (20 atoms, 160 k-points, 6 steps): 6 s on 16 vCPUs (AMD EPYC).", "r²SCAN+rVV10 single point with band energies, 4 runs (20 atoms, 192 k-points): from 5 s (bands at 17 k-points) to 24 s (bands at 15 k-points) on 16 vCPUs, summing to 54 s.", "Together these used 21 vCPU-minutes."]}}